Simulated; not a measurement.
{"formula": "TiAl2", "space_group": "Cmmm", "property": "pair of antisites", "of": {"defect": "Al and Ti on each other's sites", "charge": 0}, "method": {"name": "r²SCAN supercell, relaxed in a fixed cell", "program": "dft", "known_error": "It wasn't checked against measurement; in seven tests a larger cell changed it by up to 0.34 eV, and may change it by more where the two atoms aren't neighbours or leave their sites."}, "notes": ["Two nearby atoms of unlike elements, from among Al and Ti, were exchanged in a supercell of 54 atoms that repeats every 9.3 Å, and all atoms were relaxed in the fixed cell.", "An element's sites are numbered in the order in which the structure lists them."], "structure": {"cell": {"a": 3.915, "b": 12.065, "c": 3.992}, "sites": [["Ti", "4i", 0, 0.3436, 0], ["Al", "2a", 0, 0, 0], ["Al", "2c", 0.5, 0, 0.5], ["Al", "4j", 0, 0.1725, 0.5]], "relaxed_in": "r²SCAN", "starting_structure": "a measured one from the Crystallography Open Database"}, "values": {"energy_to_exchange_two_nearby_atoms_eV": 1.6}, "ground_state": {"method": "r²SCAN", "program": "dft", "energy_above_hull_meV_per_atom": 0, "magnetic_order": "none"}, "notes_on_the_results": {"notes": ["The cheapest pair is Al1–Ti (2.72 Å), whose exchange takes 1.60 eV.", "The mean distance to the atoms that were nearest to each site goes from 2.80 to 2.80 Å with Ti on Al1's site and from 2.82 to 2.81 Å with Al on Ti's site.", "A learned potential (PET-OMat) gave DFT its first guesses, and found no other low minimum by pushing the atoms around this pair, leaving aside any in which it goes back. Also relaxed: Al2–Ti (2.75 Å), 0.56 eV higher; Al3–Ti (2.80 Å), 0.76 eV higher; Al3–Ti (2.87 Å), 0.81 eV higher."]}, "run_times": {"this_property": ["The learned potential PET-OMat, relaxations of a supercell with an antisite pair (54 atoms, 4 defect positions): 29 s on 16 vCPUs (AMD EPYC).", "r²SCAN relaxation in a fixed cell, 5 runs (54 atoms, 24 k-points, 4 steps): 87 s to 3.5 min each on 16 vCPUs (AMD EPYC), summing to 9.9 min.", "r²SCAN single point, 7 runs: from 9 s (6 atoms, 1,575 k-points) to 8.5 min (54 atoms, 24 k-points, spin-polarised) on 16 vCPUs, summing to 34 min.", "r²SCAN single point (6 atoms, 216 k-points): 8 s on 4 vCPUs (AMD EPYC).", "Together these used 12 vCPU-hours.", "Its runs, timed or not, include those on the perfect crystal."]}}